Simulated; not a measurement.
{"formula": "NdZnSbO", "space_group": "P4/nmm", "property": "electronic permittivity and Born charges", "method": {"name": "HSE06 perturbation theory, with the ions held, on the structure from r²SCAN", "program": "our DFT code", "known_error": "In our tests of HSE06 on 19 crystals without moments, the electronic permittivity was typically 2% from the measured one, and at worst 35% too low, but no tested crystal had 4f in the core."}, "notes": ["The indices and the reflectance, at normal incidence, hold well below the gap and above the vibrations, and the polarisability is by Clausius and Mossotti's relation. A single permittivity is a mean over directions, and the single index and the reflectance follow from the mean electronic permittivity. The principal indices are listed lowest first, and the birefringence is their spread.", "Tensors have x along a and y in the plane of a and b, and a Born tensor is that of the atom at its site's listed position, with a row for each direction of the field.", "The structure's stability wasn't tested in HSE06.", "The remaining notes are on the crystal's structure and ground state.", "Nd is calculated as trivalent, with its 4f electrons held in the core, so their moment and levels are left out. Its PAW file is pslibrary's, regenerated with an added f projector that was set by agreement with VASP.", "The ground state's band edges weren't searched for again with spin–orbit coupling, so its gap with that may be too wide. The ground state's two gaps alone don't show whether spin–orbit coupling has inverted the bands.", "With spin–orbit coupling a gap in r²SCAN is usually too narrow, unless the bands are inverted, so it needn't be nearer the real one than the gap without.", "The ground state's values with spin–orbit coupling are our DFT code's without it, plus the changes that VASP finds in r²SCAN, since our DFT code can't add it with our PAW files that hold 4f electrons in the core."], "caution": "Some of these results are doubtful; see the notes after them.", "structure": {"origin_choice": 2, "cell": {"a": 4.171, "c": 9.57}, "sites": [["Nd", "2c", 0.25, 0.25, 0.3829], ["Zn", "2a", 0.75, 0.25, 0], ["Sb", "2c", 0.25, 0.25, 0.8191], ["O", "2b", 0.75, 0.25, 0.5]], "relaxed_in": "r²SCAN", "starting_structure": "a calculated one from the Materials Project"}, "values": {"electronic_permittivity": 9.85, "refractive_index": 3.14, "principal_refractive_indices": [2.803, 3.294, 3.294], "birefringence": 0.492, "reflectance_below_the_gap": 0.267, "electronic_polarisability_Å3_per_formula_unit": 14.8, "electronic_permittivity_tensor": [[10.9, 0, 0], [0, 10.9, 0], [0, 0, 7.85]], "born_charges_e": [{"site": "Nd", "mean": 4.92, "tensor": [[4.69, 0, 0], [0, 4.69, 0], [0, 0, 5.38]]}, {"site": "Zn", "mean": 1.65, "tensor": [[2.02, 0, 0], [0, 2.02, 0], [0, 0, 0.92]]}, {"site": "Sb", "mean": -2.97, "tensor": [[-3.41, 0, 0], [0, -3.41, 0], [0, 0, -2.09]]}, {"site": "O", "mean": -3.6, "tensor": [[-3.29, 0, 0], [0, -3.29, 0], [0, 0, -4.21]]}]}, "ground_state": {"method": "r²SCAN", "program": "our DFT code", "energy_above_hull_meV_per_atom": 0, "magnetic_order_without_4f_moments": "none"}, "notes_on_the_results": {"notes": ["The field's first k-mesh was too coarse, so HSE06's response is from a finer one.", "Where the gap without exact exchange is narrow or closed, as it is here, HSE06's electronic permittivity can be far off.", "Spin–orbit coupling more than halves the gap in r²SCAN, so these values, which leave it out, may be far off.", "The remaining notes are on the crystal's structure and ground state.", "Without spin–orbit coupling, a narrow gap in r²SCAN of a compound of Sb, Te, Hg or Tl can be too wide as well as too narrow."]}, "run_times": {"this_property": ["Our DFT code, HSE06 single point (8 atoms, 64 k-points): 41 s on 16 vCPUs (AMD EPYC).", "Our DFT code, HSE06 DFPT permittivity and Born charges with their ground state (8 atoms, 64 k-points): 5.0 min on 16 vCPUs (AMD EPYC).", "Our DFT code, HSE06 DFPT permittivity and Born charges with their ground state (8 atoms, 216 k-points, 1,080-point k-mesh for the field's response in a reduced basis, 1,440-point k-mesh for the sum of the electric susceptibility, 3×3×3 k-mesh for the exact exchange in that response): 28 min on 32 vCPUs (Intel Xeon).", "Together these used 16 vCPU-hours."]}}